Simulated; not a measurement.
{"series": "XPS lines: Impurities in place of O at interface 1, in a stack of monoclinic HfO₂(010) between TiN(001) electrodes, by the element", "what_changes": "the element. The atom with the hole differs too, as each member says", "about": "These values are gathered from the members' own records, and the series may have further members that aren't given here. A pair of members is compared in the methods that have both. The methods disagree on it if two put it in opposite orders, each by more than any stated margin, and it's otherwise too close to tell if one is within that margin. Signs are counted likewise. A percentage is null where the mean size is within the margin. Agreement between methods doesn't show that they're right.", "quantities": [{"quantity": "the change that the defect makes in an atom's Hf 4f binding energy, in eV", "methods_and_checks": ["XPS binding energies by ΔSCF in VASP 6.6.1, with plane waves to 420 eV and PAW potentials, in the meta-GGA r²SCAN, the meta-GGA LAK and the GGA PBEsol, each self-consistent. A binding energy is the total energy with one core electron taken from one atom, less the ground state's, with the atoms held. The valence electrons relax about the hole. The hole is spherical and has no spin, and the other core electrons are frozen, so there are no multiplets, spin–orbit splittings, satellites or widths. The structures were relaxed beforehand in our DFT code's r²SCAN. The runs have the one k-point (¼, ¼, 0), 0.2 eV of Gaussian smearing and no spin. The electron goes to the Fermi level, so the cell stays neutral. The hole's periodic images are removed by this study's own model of a Gaussian charge between grounded plates, with the oxide's calculated optical permittivity. The metal's electrons screen the hole, partly on its own atom, whose gain is counted in the bands within about 1 eV of the Fermi level. Holes are made only in the metal and within about 5.5 Å of it, since in so small a cell a further one and its images can pull the oxide's conduction band down to the Fermi level. The defect has the lowest form that a search found near its site, from starts that were built by rule or proposed by learned potentials. It's named as it was built, and its bonds show what it became. Only a few of the added and near atoms have a hole. Most near ones were picked for a bond to an added atom or for the largest change of their potential in our DFT code, so they aren't typical. The Fermi level sets its charge. Its own images are removed by that model too, with the static permittivity and a charge that is fitted to the far atoms' levels. Each binding energy is calculated as a difference from the same line in a gas. A shift uses no measured value. Against measurements, this study's HSE06 values (r²SCAN's at metals) were off on average by 0.32 eV (28.4%) in 55 shifts of atoms at interfaces or defects (with the right sign in 50 of the 51 of 0.3 eV or more), 0.33 eV (12.1%) in 16 shifts between layers (with the right sign in 16 of the 16 of 0.3 eV or more) and 0.42 eV (42% of a typical shift of 1 eV) in 38 lines counted from another element's or from a metal's Fermi level. Our marks are 25% with nine right signs in ten for each of the first two groups, and 0.5 eV for the third. By those, the first misses. Without GeO₂'s values, whose miss led us to change Ge's PAW file, the first group was 0.29 eV (26.6%) off, and the first misses. 49 more measured values have no calculated one. A measured peak's assignment to a bonding is itself often inferred, and some were measured on another shell, as Ga's and Ge's 3d. As a test of the frozen core, HSE06's shifts between gas molecules were set against all-electron ΔSCF in PySCF: Hf 4f was, on average over 3 shifts, 0.29 eV (21%) too large. Each value is one atom's, in one small model, and atoms of one bonding differ by a few tenths of an eV in a glass. The core is frozen but for the hole."], "members": [{"member": "C in place of O (built at O126), 2.2 Å into the monoclinic HfO₂(010) from the electrode's outer plane at interface 1: Hf134, bonded to the added C, with bonds to four O, one C and one N", "note": "With the defect, 19 bonds beyond the defect's own atoms have formed or broken, so the changes include a rearrangement of the stack. In r²SCAN, LAK and PBEsol the hole on Hf134 in the clean stack takes much of an electron from the metal, so its line is a well-screened state's, up to about 1 eV under the poorly screened one.", "r²SCAN": -1.0, "LAK": -1.01, "PBEsol": -0.92}, {"member": "F in place of O (built at O126), 2.1 Å into the monoclinic HfO₂(010) from the electrode's outer plane at interface 1: Hf134, bonded to the added F, with bonds to five O, one F and one N", "note": "With the defect, O137 lies 1.9 Å from its own site in the clean stack; 16 bonds beyond the defect's own atoms have formed or broken, so the changes include a rearrangement of the stack. In r²SCAN, LAK and PBEsol the hole on Hf134 with the defect takes much of an electron from the metal, so its line is a well-screened state's, up to about 1 eV under the poorly screened one. In r²SCAN, LAK and PBEsol the hole on Hf134 in the clean stack takes much of an electron from the metal, so its line is a well-screened state's, up to about 1 eV under the poorly screened one.", "r²SCAN": 0.41, "LAK": 0.39, "PBEsol": 0.43}, {"member": "H in place of O (built at O126), 1.8 Å into the monoclinic HfO₂(010) from the electrode's outer plane at interface 1: Hf134, bonded to the added H, with bonds to five O, one H and one N", "note": "In r²SCAN, LAK and PBEsol the hole on Hf134 with the defect takes much of an electron from the metal, so its line is a well-screened state's, up to about 1 eV under the poorly screened one. In r²SCAN, LAK and PBEsol the hole on Hf134 in the clean stack takes much of an electron from the metal, so its line is a well-screened state's, up to about 1 eV under the poorly screened one.", "r²SCAN": 0.35, "LAK": 0.34, "PBEsol": 0.39}, {"member": "N in place of O (built at O126), 2.1 Å into the monoclinic HfO₂(010) from the electrode's outer plane at interface 1: Hf134, bonded to the added N, with bonds to three O and one N", "note": "With the defect, Hf134 lies 1.4 Å from its own site in the clean stack; 23 bonds beyond the defect's own atoms have formed or broken, so the changes include a rearrangement of the stack. In r²SCAN, LAK and PBEsol the hole on Hf134 with the defect takes much of an electron from the metal, so its line is a well-screened state's, up to about 1 eV under the poorly screened one. In r²SCAN, LAK and PBEsol the hole on Hf134 in the clean stack takes much of an electron from the metal, so its line is a well-screened state's, up to about 1 eV under the poorly screened one.", "r²SCAN": -0.43, "LAK": -0.46, "PBEsol": -0.37}], "agreement": {"margin": 0.1, "all methods": {"on_each_member's_sign": {"agree": 4, "disagree": 0}, "on_each_pair's_order": {"agree": 5, "disagree": 0, "too_close_to_tell": 1}}, "LAK against r²SCAN": {"on_each_member's_sign": {"agree": 4, "disagree": 0}, "on_each_pair's_order": {"agree": 5, "disagree": 0, "too_close_to_tell": 1}, "mean_difference": -0.0175, "mean_absolute_difference_as_percent_of_the_mean_size": 3.2, "mean_absolute_difference_in_changes_between_members_as_percent_of_their_mean_size": 1.4}, "PBEsol against r²SCAN": {"on_each_member's_sign": {"agree": 4, "disagree": 0}, "on_each_pair's_order": {"agree": 5, "disagree": 0, "too_close_to_tell": 1}, "mean_difference": 0.05, "mean_absolute_difference_as_percent_of_the_mean_size": 9.1, "mean_absolute_difference_in_changes_between_members_as_percent_of_their_mean_size": 4.0}}}, {"quantity": "the change that the defect makes in an atom's O 1s binding energy, in eV", "methods_and_checks": ["XPS binding energies by ΔSCF in VASP 6.6.1, with plane waves to 420 eV and PAW potentials, in the meta-GGA r²SCAN, the meta-GGA LAK and the GGA PBEsol, each self-consistent. A binding energy is the total energy with one core electron taken from one atom, less the ground state's, with the atoms held. The valence electrons relax about the hole. The hole is spherical and has no spin, and the other core electrons are frozen, so there are no multiplets, spin–orbit splittings, satellites or widths. The structures were relaxed beforehand in our DFT code's r²SCAN. The runs have the one k-point (¼, ¼, 0), 0.2 eV of Gaussian smearing and no spin. The electron goes to the Fermi level, so the cell stays neutral. The hole's periodic images are removed by this study's own model of a Gaussian charge between grounded plates, with the oxide's calculated optical permittivity. The metal's electrons screen the hole, partly on its own atom, whose gain is counted in the bands within about 1 eV of the Fermi level. Holes are made only in the metal and within about 5.5 Å of it, since in so small a cell a further one and its images can pull the oxide's conduction band down to the Fermi level. The defect has the lowest form that a search found near its site, from starts that were built by rule or proposed by learned potentials. It's named as it was built, and its bonds show what it became. Only a few of the added and near atoms have a hole. Most near ones were picked for a bond to an added atom or for the largest change of their potential in our DFT code, so they aren't typical. The Fermi level sets its charge. Its own images are removed by that model too, with the static permittivity and a charge that is fitted to the far atoms' levels. Each binding energy is calculated as a difference from the same line in a gas, and put on an absolute scale by the measured O 1s at 539.9 eV in H₂O (as given in Huang, J. Chem. Theory Comput., 20, 7990, 2024). A shift uses no measured value. Against measurements, this study's HSE06 values (r²SCAN's at metals) were off on average by 0.32 eV (28.4%) in 55 shifts of atoms at interfaces or defects (with the right sign in 50 of the 51 of 0.3 eV or more), 0.33 eV (12.1%) in 16 shifts between layers (with the right sign in 16 of the 16 of 0.3 eV or more) and 0.42 eV (42% of a typical shift of 1 eV) in 38 lines counted from another element's or from a metal's Fermi level. Our marks are 25% with nine right signs in ten for each of the first two groups, and 0.5 eV for the third. By those, the first misses. Without GeO₂'s values, whose miss led us to change Ge's PAW file, the first group was 0.29 eV (26.6%) off, and the first misses. 49 more measured values have no calculated one. A measured peak's assignment to a bonding is itself often inferred, and some were measured on another shell, as Ga's and Ge's 3d. Of the shifts in the first two groups, O's 12 were 0.50 eV (32.1%) off. As a test of the frozen core, HSE06's shifts between gas molecules were set against all-electron ΔSCF in PySCF: O 1s was, on average over 15 shifts, 0.02 eV (1%) off. Each value is one atom's, in one small model, and atoms of one bonding differ by a few tenths of an eV in a glass. The core is frozen but for the hole."], "members": [{"member": "C in place of O (built at O126), 2.2 Å into the monoclinic HfO₂(010) from the electrode's outer plane at interface 1: O146, 2.7 Å from the defect's centre, with bonds to two Hf and one Ti", "note": "With the defect, 19 bonds beyond the defect's own atoms have formed or broken, so the changes include a rearrangement of the stack.", "r²SCAN": -1.18, "LAK": -1.21, "PBEsol": -1.1}, {"member": "F in place of O (built at O126), 2.1 Å into the monoclinic HfO₂(010) from the electrode's outer plane at interface 1: O137, 2.6 Å from the defect's centre, with bonds to three Hf", "note": "With the defect, O137 lies 1.9 Å from its own site in the clean stack; 16 bonds beyond the defect's own atoms have formed or broken, so the changes include a rearrangement of the stack.", "r²SCAN": 1.22, "PBEsol": 1.18}, {"member": "H in place of O (built at O126), 1.8 Å into the monoclinic HfO₂(010) from the electrode's outer plane at interface 1: O137, 2.3 Å from the defect's centre, with bonds to three Hf", "r²SCAN": 0.84, "LAK": 0.81, "PBEsol": 0.83}, {"member": "N in place of O (built at O126), 2.1 Å into the monoclinic HfO₂(010) from the electrode's outer plane at interface 1: O138, 3.1 Å from the defect's centre, with bonds to three Hf", "note": "With the defect, Hf134 lies 1.4 Å from its own site in the clean stack; 23 bonds beyond the defect's own atoms have formed or broken, so the changes include a rearrangement of the stack.", "r²SCAN": 0.98, "LAK": 0.97, "PBEsol": 0.97}], "agreement": {"margin": 0.1, "all methods": {"on_each_member's_sign": {"agree": 4, "disagree": 0}, "on_each_pair's_order": {"agree": 6, "disagree": 0}}, "PBEsol against r²SCAN": {"on_each_member's_sign": {"agree": 4, "disagree": 0}, "on_each_pair's_order": {"agree": 6, "disagree": 0}, "mean_difference": 0.005, "mean_absolute_difference_as_percent_of_the_mean_size": 3.3, "mean_absolute_difference_in_changes_between_members_as_percent_of_their_mean_size": 4.9}, "LAK against r²SCAN": {"on_each_member's_sign": {"agree": 3, "disagree": 0}, "on_each_pair's_order": {"agree": 3, "disagree": 0}, "mean_difference": -0.0233, "mean_absolute_difference_as_percent_of_the_mean_size": 2.3, "mean_absolute_difference_in_changes_between_members_as_percent_of_their_mean_size": 0.9}}}, {"quantity": "the change that the defect makes in an atom's Ti 2p binding energy, in eV", "methods_and_checks": ["XPS binding energies by ΔSCF in VASP 6.6.1, with plane waves to 420 eV and PAW potentials, in the meta-GGA r²SCAN, the meta-GGA LAK and the GGA PBEsol, each self-consistent. A binding energy is the total energy with one core electron taken from one atom, less the ground state's, with the atoms held. The valence electrons relax about the hole. The hole is spherical and has no spin, and the other core electrons are frozen, so there are no multiplets, spin–orbit splittings, satellites or widths. The structures were relaxed beforehand in our DFT code's r²SCAN. The runs have the one k-point (¼, ¼, 0), 0.2 eV of Gaussian smearing and no spin. The electron goes to the Fermi level, so the cell stays neutral. The hole's periodic images are removed by this study's own model of a Gaussian charge between grounded plates, with the oxide's calculated optical permittivity. The metal's electrons screen the hole, partly on its own atom, whose gain is counted in the bands within about 1 eV of the Fermi level. Holes are made only in the metal and within about 5.5 Å of it, since in so small a cell a further one and its images can pull the oxide's conduction band down to the Fermi level. The defect has the lowest form that a search found near its site, from starts that were built by rule or proposed by learned potentials. It's named as it was built, and its bonds show what it became. Only a few of the added and near atoms have a hole. Most near ones were picked for a bond to an added atom or for the largest change of their potential in our DFT code, so they aren't typical. The Fermi level sets its charge. Its own images are removed by that model too, with the static permittivity and a charge that is fitted to the far atoms' levels. Each binding energy is calculated as a difference from the same line in a gas, and put on an absolute scale by the measured Ti 2p₃/₂ at 465.4 eV in TiCl₄ (as given in Kahk, Faraday Discuss., 236, 364, 2022). A shift uses no measured value. Against measurements, this study's HSE06 values (r²SCAN's at metals) were off on average by 0.32 eV (28.4%) in 55 shifts of atoms at interfaces or defects (with the right sign in 50 of the 51 of 0.3 eV or more), 0.33 eV (12.1%) in 16 shifts between layers (with the right sign in 16 of the 16 of 0.3 eV or more) and 0.42 eV (42% of a typical shift of 1 eV) in 38 lines counted from another element's or from a metal's Fermi level. Our marks are 25% with nine right signs in ten for each of the first two groups, and 0.5 eV for the third. By those, the first misses. Without GeO₂'s values, whose miss led us to change Ge's PAW file, the first group was 0.29 eV (26.6%) off, and the first misses. 49 more measured values have no calculated one. A measured peak's assignment to a bonding is itself often inferred, and some were measured on another shell, as Ga's and Ge's 3d. As a test of the frozen core, HSE06's shifts between gas molecules were set against all-electron ΔSCF in PySCF: Ti 2p was, in one shift, 0.29 eV (7%) too large. Each value is one atom's, in one small model, and atoms of one bonding differ by a few tenths of an eV in a glass. The core is frozen but for the hole."], "members": [{"member": "C in place of O (built at O126), 2.2 Å into the monoclinic HfO₂(010) from the electrode's outer plane at interface 1: Ti105, bonded to the added C, with bonds to five N and one C", "note": "With the defect, 19 bonds beyond the defect's own atoms have formed or broken, so the changes include a rearrangement of the stack.", "r²SCAN": 0.21, "LAK": 0.25, "PBEsol": 0.14}, {"member": "F in place of O (built at O126), 2.1 Å into the monoclinic HfO₂(010) from the electrode's outer plane at interface 1: Ti105, bonded to the added F, with bonds to five N and one F", "note": "With the defect, O137 lies 1.9 Å from its own site in the clean stack; 16 bonds beyond the defect's own atoms have formed or broken, so the changes include a rearrangement of the stack.", "r²SCAN": -0.11, "LAK": -0.12, "PBEsol": -0.09}, {"member": "H in place of O (built at O126), 1.8 Å into the monoclinic HfO₂(010) from the electrode's outer plane at interface 1: Ti105, bonded to the added H, with bonds to five N and one H", "r²SCAN": -0.32, "LAK": -0.32, "PBEsol": -0.3}, {"member": "N in place of O (built at O126), 2.1 Å into the monoclinic HfO₂(010) from the electrode's outer plane at interface 1: Ti105, bonded to the added N, with bonds to six N", "note": "With the defect, Hf134 lies 1.4 Å from its own site in the clean stack; 23 bonds beyond the defect's own atoms have formed or broken, so the changes include a rearrangement of the stack.", "r²SCAN": 0.43, "LAK": 0.47, "PBEsol": 0.34}], "agreement": {"margin": 0.1, "all methods": {"on_each_member's_sign": {"agree": 3, "disagree": 0, "too_close_to_tell": 1}, "on_each_pair's_order": {"agree": 6, "disagree": 0}}, "LAK against r²SCAN": {"on_each_member's_sign": {"agree": 4, "disagree": 0}, "on_each_pair's_order": {"agree": 6, "disagree": 0}, "mean_difference": 0.0175, "mean_absolute_difference_as_percent_of_the_mean_size": 8.4, "mean_absolute_difference_in_changes_between_members_as_percent_of_their_mean_size": 7.4}, "PBEsol against r²SCAN": {"on_each_member's_sign": {"agree": 3, "disagree": 0, "too_close_to_tell": 1}, "on_each_pair's_order": {"agree": 6, "disagree": 0}, "mean_difference": -0.03, "mean_absolute_difference_as_percent_of_the_mean_size": 18.7, "mean_absolute_difference_in_changes_between_members_as_percent_of_their_mean_size": 16.3}}}]}